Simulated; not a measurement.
{"formula": "NaZrVO5", "space_group": "C2/c", "property": "spin–orbit splittings at the band edges", "method": {"name": "r²SCAN with spin–orbit coupling", "program": "dft", "known_error": "In our tests on 11 semiconductors with no atom heavier than tellurium, r²SCAN's split-off energies were typically 5% under the measured ones (in Carrier and Wei, arXiv:cond-mat/0403409), while its gaps are usually too narrow, and its spin splittings have had only one test against measurement (Sakano et al., arXiv:1205.3005)."}, "notes": ["The bands, and so the gap, were made self-consistent with spin–orbit coupling, with no atom moved.", "The crystal has an inversion, which with time reversal keeps every level twofold, so no band's spins are split.", "Coordinates of k are in the reciprocal axes of the conventional cell.", "The remaining notes are on the crystal's structure and ground state.", "In a chromate or an alkali metal's vanadate, the gap in r²SCAN can be too wide, as four were by 15 to 23% in our tests."], "structure": {"cell": {"a": 7.123, "b": 9.081, "c": 7.554, "beta": 113.98}, "sites": [["Na", "4e", 0, 0.3245, 0.25], ["Zr", "4a", 0, 0, 0], ["V", "4e", 0, 0.6742, 0.25], ["O", "4e", 0, 0.0756, 0.25], ["O", "8f", 0.0955, 0.2155, 0.6218], ["O", "8f", 0.1849, 0.4393, 0.9045]], "relaxed_in": "r²SCAN", "starting_structure": "a calculated one from the Alexandria database"}, "values": {"r²SCAN_gap_without_the_coupling_eV": 2.88, "r²SCAN_gap_with_the_coupling_eV": 2.87, "valence_top_at": "zone-boundary point k = (0, 1, 0)", "conduction_bottom_at": "zone-boundary point k = (0, 1, 0)", "valence_spin_splitting_meV": 0, "valence_spin_splitting_coefficient_α_eV_Å": 0, "conduction_spin_splitting_meV": 0, "conduction_spin_splitting_coefficient_α_eV_Å": 0}, "ground_state": {"method": "r²SCAN", "program": "dft", "energy_above_hull_meV_per_atom": 31, "magnetic_order": "none"}, "notes_on_the_results": {"notes": ["Without the coupling, neither edge is a threefold level that lies clear of the other bands, so no split-off energy is given."]}, "run_times": {"this_property": ["r²SCAN+SOC single point with band energies (16 atoms, 45 k-points, with a search for the band edges over many further k-points): 21 s on 16 vCPUs (Intel Xeon)."]}}